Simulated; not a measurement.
{"title": "On fluorinated α-Al₂O₃(0001), with 10.2 F per nm², AlCl₃ hands one Cl to one Al atom, and leaves with one of the surface's halogen atoms", "sort": "barrier of a ligand exchange", "process": "A model of a step in thermal atomic layer etching. Materials and reagents are varied systematically, so this pair needn't be a known or workable etch.", "equation": "F* + AlCl₃ → Cl* + AlFCl₂", "notation": "A star marks what is bound to the surface. Each gas is the one written molecule, though some would condense or form dimers, as those of Al and Ga do strongly.", "surface": "fluorinated α-Al₂O₃(0001), with 10.2 F per nm². The reacting atom is one of the top Al atoms, chosen for its bonds to F. It starts with 2 O and 2 F as neighbours, of which 1 F is terminal. Only paths that hand the ligand to that atom were searched.", "series": [{"series": "On fluorides and fluorinated surfaces, AlCl₃ hands one Cl to a metal atom, and leaves with one of the surface's halogen atoms", "what_changes": "the surface", "here": "fluorinated α-Al₂O₃(0001), with 10.2 F per nm²"}, {"series": "On surfaces of Al₂O₃ that end in a halide, AlCl₃ hands one Cl to a metal atom, and leaves with one of the surface's halogen atoms", "what_changes": "the face or the site", "here": "fluorinated α-Al₂O₃(0001), with 10.2 F per nm²"}, {"series": "On fluorinated α-Al₂O₃(0001), with 10.2 F per nm², a reagent hands one Cl to one Al atom, and leaves with one of the surface's halogen atoms", "what_changes": "the reagent", "here": "AlCl₃"}, {"series": "On fluorinated α-Al₂O₃(0001), with 10.2 F per nm², MCl₃ hands one Cl to one Al atom, and leaves with one of the surface's halogen atoms", "what_changes": "the central atom M", "here": "Al"}, {"series": "On fluorinated α-Al₂O₃(0001), with 10.2 F per nm², a compound of Al hands one Cl to one Al atom, and leaves with one of the surface's halogen atoms", "what_changes": "the ligands that stay", "here": "AlCl₃"}, {"series": "On fluorinated α-Al₂O₃(0001), with 10.2 F per nm², AlL₃ hands one L to one Al atom, and leaves with one of the surface's halogen atoms", "what_changes": "the ligand L", "here": "Cl"}], "method": {"slab": "The slab was cut from the bulk crystal, with 4 Al–O₃–Al layers, of which the lowest is held. Some of the top layer's O were each exchanged for two F, at places that were sought with the learned potential PET-MAD and ranked in r²SCAN+rVV10. Its back has the same ending, which is held too. For this record DFT relaxed all but the 42 held atoms of the slab's 154 (Al₅₆O₇₀F₂₈), in a periodic cell of 12.58 by 12.58 Å at 120° (1.37 nm²) that is 27.5 Å high.", "dft": "Plane-wave PAW DFT, with a cutoff of 570 eV (around which the plane waves fade out), the Γ point alone, Gaussian smearing of 0.02 eV and a dipole correction. Each gas is one molecule in a box, at the same cutoff. Structures were converged on r²SCAN+rVV10's own forces, to 0.03 eV/Å unless a doubt says otherwise, by our optimiser, in which a learned potential only chooses the next point. Each energy is then a single point with a search for lower electronic states, magnetic ones included. The values in HSE06-D3(BJ), rev-vdW-DF2, RPBE and ωB97M-V are such single points on r²SCAN+rVV10's structures, and not those methods' own minima or saddles. RPBE has no dispersion term, so can put a state that dispersion binds, as it does a large adsorbed molecule, far too high.", "search": "Paths were searched with the potential PET-MAD (PET-MAD-S 1.6, learned from r²SCAN without spin), with D3(BJ) added. From 45 choices of reacting atoms it relaxed 270 poses with the bonds half made, tried to climb from 45 of them to saddles, and drove the bonds from 20 other starts, and found 27 paths, repeats included. The choices were of these sorts: Al goes to a terminal F of the same Al atom; Al goes to a terminal F that isn't bonded to that Al atom; Al goes to a bridging F of the same Al atom; Al goes to a bridging F that isn't bonded to that Al atom. 6 of the lowest paths were then tried in the DFT run that gave the path that was first chosen. Each saddle has a negative curvature in DFT, and was followed down on both sides. A lower path, or another reaction altogether, may exist. Any barrier between the gas and the path's start wasn't searched for in DFT. Where a path's products lie above its saddle, it was ranked mostly by their energy in the potential. The potential also searched for deeper bound states, from about 30 starts in which the ligand had already passed. In r²SCAN+rVV10, none had a rise to the products over 0.1 eV above the path's largest.", "zero_point_terms": "They are harmonic, from the vibrations of 9 atoms at and around the reacting bonds, with all the others held.", "warnings": "The optimiser's points go through the program's interface for dynamics, which can warn of a trajectory's energy whenever the search jumps to an unrelated structure. A real change of electronic state at a given structure shows against its single point, and is then listed as a doubt."}, "known_errors": ["This sort missed our check against the temperatures at which chlorosilanes begin to exchange Cl for F on fluoride powders, which tests only an order. Over 14 cases, the path's highest point over the free reagent in r²SCAN+rVV10 put 16 of 22 like pairs (73%) in the measured order, where the mark was 75% and chance gives 50%. No other reagent or sort of surface was tested. Si(CH₃)₄, which doesn't react, lay above SiCl₄ on 5 of the 5 fluorides that have both values, where the mark was 5 of 6. No single step's measured barrier was found.", "A search with twice the effort and another seed led DFT to a highest saddle or a product over 0.1 eV lower in 8 of 28 repeated cases (by up to 1.19 eV), and to another sort of outcome in 3. On bare oxides alone, it found a lower one in 4 of 7. A finer k-mesh changed 14 cases' energies by 0.003 eV on average (0.4% of their mean size), and by at most 0.01.", "Molecules and crystals passed our check of the changes between like cases, against measured or tabulated enthalpies, which include the vibrations that these energies lack. r²SCAN+rVV10's mean errors, with their shares of the enthalpies' mean size, were 0.17 eV (5%) for 19 sublimations of halides, 0.10 eV (9%) for 13 gaseous dimers and adducts, 0.31 eV (33%) for 9 gas reactions that each exchange two to four F for Cl (half of it from InF₃ alone) and 0.33 eV (35%) for 4 reactions that form gaseous acetylacetonates. In the first two groups its values mostly lie above the enthalpies. On r²SCAN+rVV10's structures the four shares were 4, 8, 50 and 52% in HSE06-D3(BJ); 11, 10, 39 and 46% in rev-vdW-DF2; 43, 42, 41 and 53% in RPBE; 4, 5, 35 and 24% in ωB97M-V.", "Energies are electronic ones, extrapolated to no smearing, with no zero-point, thermal or entropy terms and no spin–orbit coupling. They hold for this slab and coverage, and the slab's size wasn't varied for this case."], "reacting_bonds": {"site_and_mechanism": "Al goes to a terminal F of the same Al atom", "bonds_to_form": ["Cl158–Al144", "Al155–F153"], "bonds_to_break": ["Al155–Cl158"], "bonds_free_to_break_or_stay": ["F153–Al144"]}, "outcome": "One saddle was found on the path. The step's largest rise is from the path's end to the products apart. ", "values": [{"quantity": "barrier", "definition": "The energy of the saddle less that of the path's start.", "eV": {"r²SCAN+rVV10": 0.25, "HSE06-D3(BJ)": 0.3, "rev-vdW-DF2": 0.28, "RPBE": 0.42, "ωB97M-V": 0.22}, "agreement": "The slab's 4 methods with dispersion span 0.08 eV, or 32% of r²SCAN+rVV10's value.", "zero_point_term_to_add_eV": {"r²SCAN+rVV10": -0.01}}, {"quantity": "saddle's energy from the gas", "definition": "The energy of the saddle less that of the reactants apart. It's negative where the saddle lies below the gas's level.", "eV": {"r²SCAN+rVV10": -1.34, "HSE06-D3(BJ)": -1.32, "rev-vdW-DF2": -1.07, "RPBE": -0.16, "ωB97M-V": -1.34}, "agreement": "The slab's 4 methods with dispersion agree on the sign, and span 0.27 eV, or 20% of r²SCAN+rVV10's value. RPBE, without dispersion, has the same sign as r²SCAN+rVV10.", "zero_point_term_to_add_eV": {"r²SCAN+rVV10": 0.02}}, {"quantity": "reverse barrier", "definition": "The energy of the saddle less that of the path's end.", "eV": {"r²SCAN+rVV10": 0.56, "HSE06-D3(BJ)": 0.56, "rev-vdW-DF2": 0.48, "RPBE": 0.44, "ωB97M-V": 0.53}, "agreement": "The slab's 4 methods with dispersion span 0.08 eV, or 14% of r²SCAN+rVV10's value.", "zero_point_term_to_add_eV": {"r²SCAN+rVV10": -0.02}}, {"quantity": "largest rise", "definition": "Each method's own largest rise from one state to a later one, between the reactants and the products, among the states that it calculated. In r²SCAN+rVV10 it's from the path's end to the products apart.", "eV": {"r²SCAN+rVV10": 1.87, "HSE06-D3(BJ)": 1.81, "rev-vdW-DF2": 1.51, "RPBE": 0.65, "ωB97M-V": 1.82}, "agreement": "The slab's 4 methods with dispersion span 0.36 eV, or 19% of r²SCAN+rVV10's value.", "zero_point_term_to_add_eV": {"r²SCAN+rVV10": -0.04}}, {"quantity": "adsorption energy", "definition": "The energy of the path's start less that of the reactants apart. It's negative where the gas binds. That state is a chemically bound adduct, with Al155–F153 formed. Only places near the reacting sites were searched.", "eV": {"r²SCAN+rVV10": -1.6, "HSE06-D3(BJ)": -1.63, "rev-vdW-DF2": -1.35, "RPBE": -0.58, "ωB97M-V": -1.56}, "agreement": "The slab's 4 methods with dispersion agree on the sign, and span 0.28 eV, or 17% of r²SCAN+rVV10's value. RPBE, without dispersion, has the same sign as r²SCAN+rVV10.", "zero_point_term_to_add_eV": {"r²SCAN+rVV10": 0.03}}, {"quantity": "reaction energy", "definition": "The energy of the products apart less that of the reactants apart. It's negative where the step releases energy. The surface after was relaxed from this path's end, and may not be in its lowest form.", "eV": {"r²SCAN+rVV10": -0.03, "HSE06-D3(BJ)": -0.07, "rev-vdW-DF2": -0.04, "RPBE": 0.05, "ωB97M-V": -0.05}, "agreement": "The slab's 4 methods with dispersion agree on the sign, and span 0.04 eV.", "zero_point_term_to_add_eV": {"r²SCAN+rVV10": 0.0}}, {"quantity": "reaction energy before anything leaves", "definition": "The energy of the path's end less that of the reactants apart.", "eV": {"r²SCAN+rVV10": -1.9, "HSE06-D3(BJ)": -1.88, "rev-vdW-DF2": -1.54, "RPBE": -0.6, "ωB97M-V": -1.87}, "agreement": "The slab's 4 methods with dispersion agree on the sign, and span 0.36 eV, or 19% of r²SCAN+rVV10's value. RPBE, without dispersion, has the same sign as r²SCAN+rVV10.", "zero_point_term_to_add_eV": {"r²SCAN+rVV10": 0.04}}, {"quantity": "desorption energy of what leaves", "definition": "The energy of the products apart less that of the path's end. It includes the surface's relaxation afterwards, and no barrier to it was searched for.", "eV": {"r²SCAN+rVV10": 1.87, "HSE06-D3(BJ)": 1.81, "rev-vdW-DF2": 1.51, "RPBE": 0.65, "ωB97M-V": 1.82}, "agreement": "The slab's 4 methods with dispersion agree on the sign, and span 0.36 eV, or 19% of r²SCAN+rVV10's value. RPBE, without dispersion, has the same sign as r²SCAN+rVV10.", "zero_point_term_to_add_eV": {"r²SCAN+rVV10": -0.04}}], "rate_constants": {"about": "log₁₀ of rates in s⁻¹ over one saddle at one site, by harmonic transition-state theory. Each takes its method's energies, and r²SCAN+rVV10's quantum vibrations of the atoms that the zero-point terms cover, with those under 50 cm⁻¹ raised to that. The spread is that of the methods with dispersion. It isn't the whole error, since tunnelling, other paths, anharmonic motion and the other atoms' entropy are left out. None is given where a barrier is too low for the theory, or from a molecule that the method binds by under 3kT. They haven't been checked against measurements, and aren't rates of growth or etching.", "tables": [{"of": "From the path's start over the saddle. The molecule can desorb instead, so this doesn't rank gases by how readily they react. The products lie above this saddle, so the whole step can be far slower.", "rates": [{"celsius": 150, "log10_per_second": {"r²SCAN+rVV10": 9.9, "HSE06-D3(BJ)": 9.3, "rev-vdW-DF2": 9.5, "RPBE": 7.9, "ωB97M-V": 10.3}, "spread_in_decades": 1.0}, {"celsius": 250, "log10_per_second": {"r²SCAN+rVV10": 10.4, "HSE06-D3(BJ)": 10.0, "rev-vdW-DF2": 10.2, "RPBE": 8.8, "ωB97M-V": 10.8}, "spread_in_decades": 0.8}, {"celsius": 350, "log10_per_second": {"r²SCAN+rVV10": 10.8, "HSE06-D3(BJ)": 10.5, "rev-vdW-DF2": 10.6, "RPBE": 9.5, "ωB97M-V": 11.1}, "spread_in_decades": 0.6}]}, {"of": "Backwards from the path's end over the saddle. The molecule can desorb instead, so this doesn't rank gases by how readily they react.", "rates": [{"celsius": 150, "log10_per_second": {"r²SCAN+rVV10": 6.4, "HSE06-D3(BJ)": 6.4, "rev-vdW-DF2": 7.4, "RPBE": 7.8, "ωB97M-V": 6.7}, "spread_in_decades": 1.0}, {"celsius": 250, "log10_per_second": {"r²SCAN+rVV10": 7.7, "HSE06-D3(BJ)": 7.7, "rev-vdW-DF2": 8.4, "RPBE": 8.8, "ωB97M-V": 7.9}, "spread_in_decades": 0.7}, {"celsius": 350, "log10_per_second": {"r²SCAN+rVV10": 8.5, "HSE06-D3(BJ)": 8.5, "rev-vdW-DF2": 9.2, "RPBE": 9.5, "ωB97M-V": 8.7}, "spread_in_decades": 0.7}]}]}, "notes": ["The bond Al155–F153 is already made at the path's start, so the reagent is chemically bound there, and any barrier to that bond's forming is unknown."], "states": {"about": "All of these are r²SCAN+rVV10's, unless a key names another method. An atom's number is its place in the cell, and a bonded neighbour is any atom within about 1.3 times the sum of the covalent radii, which at a saddle can be a mere contact. Energies count from the surface before the step, with any arriving gas far away. An imaginary wavenumber is from DFT's curvature along a direction that the optimiser's model gave, so its size is a lower limit. A slab's gap and edges are those of the whole thin slab at its k-points, surface states and underside included, so they aren't the material's own. Where a molecule has no bound empty level, its LUMO is a state of its box. The dipole is the whole cell's, and is positive where its positive end is on top. A bond is called parted once it's over a fifth longer than at first, so its atoms can still be bonded neighbours.", "in_order": [{"state": "the surface before the step", "is": "a minimum", "lengths_Å": {"F153–Al144": 1.63}, "bonded_neighbours_Å": {"Al144": "F153 1.63, F137 1.87, O130 1.75, O125 1.75", "F153": "Al144 1.63"}, "bader_charges_e": {"Al144": 2.6, "F153": -0.86}, "gap_eV": {"r²SCAN+rVV10": 6.53, "HSE06-D3(BJ)": 7.62}, "band_edges_from_the_vacuum_eV": {"r²SCAN+rVV10": {"highest_filled": -10.26, "lowest_empty": -3.73}, "HSE06-D3(BJ)": {"highest_filled": -11.18, "lowest_empty": -3.56}}, "dipole_e_Å": -0.01}, {"state": "the arriving gas", "is": "a molecule of AlCl₃", "lengths_Å": {"Al155–Cl158": 2.07}, "bonded_neighbours_Å": {"Al155": "Cl157 2.07, Cl158 2.07, Cl156 2.07", "Cl158": "Al155 2.07"}, "bader_charges_e": {"Al155": 2.44, "Cl158": -0.81}, "homo_lumo_gap_eV": {"r²SCAN+rVV10": 6.51, "HSE06-D3(BJ)": 7.14}}, {"state": "the path's start", "is": "a minimum", "energy_eV": -1.6, "lengths_Å": {"Cl158–Al144": 2.24, "Al155–F153": 1.78, "Al155–Cl158": 2.32, "F153–Al144": 1.84}, "bonded_neighbours_Å": {"Al144": "O125 1.75, O130 1.76, F153 1.84, F137 2.06, Cl158 2.24", "F153": "Al155 1.78, Al144 1.84", "Al155": "F153 1.78, Cl157 2.06, Cl156 2.06, Cl158 2.32", "Cl158": "Al144 2.24, Al155 2.32"}, "bader_charges_e": {"Al144": 2.59, "F153": -0.92, "Al155": 2.5, "Cl158": -0.82, "sum over the atoms from the gas": 0.08}, "gap_eV": {"r²SCAN+rVV10": 5.43, "HSE06-D3(BJ)": 6.28}, "dipole_e_Å": 0.29}, {"state": "the saddle", "is": "a saddle", "energy_eV": -1.34, "lengths_Å": {"Cl158–Al144": 2.15, "Al155–F153": 1.72, "Al155–Cl158": 2.89, "F153–Al144": 1.87}, "angles_deg": {"Al155–Cl158–Al144": 79, "F153–Al144–Cl158": 85, "Cl158–Al155–F153": 67, "Al144–F153–Al155": 129}, "imaginary_wavenumber_per_cm": 138, "bonded_neighbours_Å": {"Al144": "O130 1.76, O125 1.76, F153 1.87, F137 2.10, Cl158 2.15", "F153": "Al155 1.72, Al144 1.87", "Al155": "F153 1.72, Cl157 2.05, Cl156 2.05", "Cl158": "Al144 2.15"}, "bader_charges_e": {"Al144": 2.58, "F153": -0.93, "Al155": 2.5, "Cl158": -0.81}, "gap_eV": {"r²SCAN+rVV10": 5.71, "HSE06-D3(BJ)": 6.57}, "dipole_e_Å": 0.44}, {"state": "the path's end", "is": "a minimum", "energy_eV": -1.9, "lengths_Å": {"Cl158–Al144": 2.1, "Al155–F153": 1.76, "Al155–Cl158": 4.06, "F153–Al144": 1.84}, "bonded_neighbours_Å": {"Al144": "O130 1.78, O125 1.78, F153 1.84, F137 2.38, Cl158 2.10", "F153": "Al155 1.76, Al144 1.84", "Al155": "F153 1.76, F151 1.84, Cl157 2.06, Cl156 2.06", "Cl158": "Al144 2.10"}, "bader_charges_e": {"Al144": 2.57, "F153": -0.92, "Al155": 2.54, "Cl158": -0.81}, "gap_eV": {"r²SCAN+rVV10": 5.55, "HSE06-D3(BJ)": 6.41}, "dipole_e_Å": 0.34, "other_bonds_since_the_reactants": "F151–Al155 formed, and F137–Al144 parted"}, {"state": "the surface after the step", "is": "a minimum", "lengths_Å": {"Cl158–Al144": 2.06}, "bonded_neighbours_Å": {"Al144": "O130 1.75, O125 1.76, F137 1.88, Cl158 2.06", "Cl158": "Al144 2.06"}, "bader_charges_e": {"Al144": 2.56, "Cl158": -0.81}, "gap_eV": {"r²SCAN+rVV10": 5.89, "HSE06-D3(BJ)": 6.75}, "band_edges_from_the_vacuum_eV": {"r²SCAN+rVV10": {"highest_filled": -9.49, "lowest_empty": -3.6}, "HSE06-D3(BJ)": {"highest_filled": -10.17, "lowest_empty": -3.42}}, "dipole_e_Å": 0.1}, {"state": "the leaving gas", "is": "a molecule of AlCl₂F", "lengths_Å": {"Al155–F153": 1.63}, "bonded_neighbours_Å": {"F153": "Al155 1.63", "Al155": "F153 1.63, Cl156 2.06, Cl157 2.06"}, "bader_charges_e": {"F153": -0.87, "Al155": 2.5}, "homo_lumo_gap_eV": {"r²SCAN+rVV10": 6.72, "HSE06-D3(BJ)": 7.36}}]}, "structures": {"about": "Positions in Å of the reacting groups and the atoms that hold them, with the vacuum along +z. The minima and saddles are r²SCAN+rVV10's. The slab is periodic in its plane, so two bonded atoms may be printed a cell apart.", "the path's start": "O125 6.87 0.43 14.75; O130 4.06 -0.02 14.76; F137 5.06 2.56 14.72; Al144 5.38 0.74 15.63; F151 6.24 -3.49 17.11; F153 5.56 -0.61 16.87; Al155 5.52 -0.01 18.55; Cl156 7.40 -0.09 19.39; Cl157 3.75 -0.53 19.47; Cl158 5.25 2.02 17.47", "the saddle": "O125 6.86 0.42 14.74; O130 4.06 -0.02 14.74; F137 5.06 2.57 14.75; Al144 5.38 0.70 15.66; F151 6.18 -3.32 17.10; F153 5.52 -0.88 16.66; Al155 5.74 -1.07 18.35; Cl156 7.66 -0.95 19.05; Cl157 4.03 -1.56 19.37; Cl158 5.34 1.68 17.57", "the path's end": "O125 6.86 0.39 14.78; O130 4.09 -0.04 14.79; F137 5.08 2.65 14.65; Al144 5.41 0.59 15.79; F151 6.21 -3.38 17.07; F153 5.57 -0.89 16.87; Al155 5.89 -1.98 18.22; Cl156 7.71 -1.55 19.08; Cl157 4.14 -2.47 19.19; Cl158 5.26 1.94 17.39"}, "run_times": ["search for a molecule's low forms with the learned potential OrbMol-v2, 2 runs (4 atoms): 10 to 14 s each on 8 vCPUs (AMD EPYC).", "search for the step's paths with the learned potential PET-MAD and D3(BJ) (158 atoms): 7,943 s on 16 vCPUs (Intel Xeon).", "r²SCAN+rVV10 relaxation, with the learned potential PET-MAD choosing the steps, 13 runs (154 to 158 atoms): 96 to 509 s each on 16 vCPUs (AMD EPYC, AMD EPYC 9755, Intel Xeon, Intel Xeon 6975P-C).", "r²SCAN+rVV10 single point, with a search for lower electronic states, 17 runs (154 to 158 atoms): 59 to 185 s each on 16 vCPUs (AMD EPYC, AMD EPYC 9755, Intel Xeon, Intel Xeon 6975P-C, Intel Xeon Platinum 8375C).", "r²SCAN+rVV10 relaxation of a molecule in the DFT code, with the learned potential PET-MAD choosing the steps, 3 runs (4 atoms): 24 to 38 s each on 8 vCPUs (AMD EPYC 9755, Intel Xeon).", "r²SCAN+rVV10 single point of a molecule in the DFT code, with a search for lower electronic states, 5 runs (4 atoms): 20 to 40 s each on 8 vCPUs (AMD EPYC, AMD EPYC 9755, Intel Xeon).", "r²SCAN+rVV10 search for saddles and their ends in the DFT code, with the learned potential PET-MAD choosing the steps (158 atoms): 2,276 s on 16 vCPUs (AMD EPYC).", "rev-vdW-DF2 single point of a molecule in the DFT code, with a search for lower electronic states, 4 runs (4 atoms): 22 to 26 s each on 8 vCPUs (AMD EPYC, AMD EPYC 9755, Intel Xeon).", "RPBE single point of a molecule in the DFT code, with a search for lower electronic states, 4 runs (4 atoms): 9 to 16 s each on 8 vCPUs (AMD EPYC, AMD EPYC 9755).", "HSE06-D3(BJ) single point of a molecule in the DFT code, with a search for lower electronic states, 4 runs (4 atoms): 23 to 34 s each on 8 vCPUs (AMD EPYC, Intel Xeon, Intel Xeon 6975P-C).", "ωB97M-V single point of a molecule in the DFT code, with a search for lower electronic states, 4 runs (4 atoms): 54 to 102 s each on 8 vCPUs (AMD EPYC, Intel Xeon).", "rev-vdW-DF2 single point, with a search for lower electronic states, 3 runs (154 atoms): 49 to 64 s each on 16 vCPUs (AMD EPYC, Intel Xeon).", "RPBE single point, with a search for lower electronic states, 3 runs (154 atoms): 25 to 48 s each on 16 vCPUs (AMD EPYC).", "HSE06-D3(BJ) single point, with a search for lower electronic states, 3 runs (154 atoms): 13 to 18 s each on one H200.", "ωB97M-V single point, with a search for lower electronic states, 3 runs (154 atoms): 22 to 31 s each on one H200.", "rev-vdW-DF2 single points on 6 structures in the DFT code, with a search for lower electronic states (158 atoms): 289 s on 16 vCPUs (AMD EPYC).", "RPBE single points on 6 structures in the DFT code, with a search for lower electronic states (158 atoms): 424 s on 16 vCPUs (AMD EPYC).", "HSE06-D3(BJ) single points on 6 structures in the DFT code, with a search for lower electronic states (158 atoms): 84 s on one H100.", "ωB97M-V single points on 6 structures in the DFT code, with a search for lower electronic states (158 atoms): 151 s on one H100.", "r²SCAN+rVV10 force constants by finite differences in the DFT code, 7 runs (154 to 158 atoms): 257 to 1,018 s each on 16 vCPUs (AMD EPYC, AMD EPYC 9755, Intel Xeon, Intel Xeon 6975P-C).", "r²SCAN+rVV10 force constants by finite differences in the DFT code, 2 runs (4 atoms): 103 to 134 s each on 8 vCPUs (AMD EPYC 9755, Intel Xeon).", "search for bound states with the learned potential PET-MAD and D3(BJ) (158 atoms): 421 s on 16 vCPUs (Intel Xeon).", "r²SCAN+rVV10 search for a saddle and its ends in the DFT code, with the learned potential PET-MAD choosing the steps (158 atoms): 1,076 s on 16 vCPUs (Intel Xeon).", "search for low forms with the learned potential PET-MAD and D3(BJ) (154 atoms): 2,393 s on 16 vCPUs (AMD EPYC).", "r²SCAN+rVV10 relaxation of a molecule in the DFT code, with the learned potential OrbMol-v2 choosing the steps, 2 runs (4 atoms): 14 to 15 s each on 16 vCPUs (AMD EPYC)."]}